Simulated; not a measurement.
{"formula": "C11H9CeN2O7", "space_group": "P-1", "property": "effective masses", "method": {"name": "r²SCAN+rVV10 without spin–orbit coupling or phonons, as the bare bands' conductivity masses, averaged over each edge's carriers at 300 K", "program": "The DFT code and BoltzTraP2 26.3.1"}, "notes": ["A carrier's mass is the harmonic mean over directions.", "The distance to the next band is the least at one k-point, among the states within 0.1 eV of the edge.", "A density-of-states mass is that of one band with both spins which would hold as many carriers.", "The moments are held in their order, which a real crystal may have lost at 300 K. Another order, even of nearly the same energy, can halve or double a heavy mass.", "Values are capped at 50 mₑ. A heavier mass is only rough, and the interpolation's noise can make it far too light.", "Coordinates of k are in the reciprocal axes of the conventional cell.", "The remaining notes are on the crystal's structure and ground state.", "r²SCAN leaves the 4f electron of trivalent Ce at the Fermi level, which can make an insulator a metal. A partly filled 4f shell has several states in r²SCAN, and a calculation can end in one that is up to 0.1 eV per atom above the lowest.", "r²SCAN+rVV10 can choose the wrong magnetic order, or give one to a crystal that really has none."], "caution": "Some of these results are doubtful; see the notes after them.", "values": {"electron_mass_mₑ": 11, "electron_masses_by_direction_mₑ": {"at 10° from the normal to the ab plane": 5.2, "at 9° from a": 11, "normal to the ac plane": "over 50"}, "electron_mass_within_layers_mₑ": 7.0, "electron_density_of_states_mass_mₑ": 5.9, "effective_density_of_conduction_states_at_300_K_per_cm3": 3.6e+20, "conduction_bottom_at": "zone-boundary point k = (0.5, 0.5, 0)", "distance_to_the_next_conduction_band_of_its_spin_eV": 0.0, "distance_to_the_conduction_bottom_of_the_other_spin_eV": 0.12, "hole_mass_mₑ": "over 50", "hole_masses_by_direction_mₑ": {"at 4° from the normal to the ab plane": "over 50", "at 2° from [110]": "over 50", "at 12° from [1−10]": "over 50"}, "hole_mass_within_layers_mₑ": "over 50", "hole_density_of_states_mass_mₑ": 20, "effective_density_of_valence_states_at_300_K_per_cm3": 2.3e+21, "valence_top_at": "zone-boundary point k = (0, 0.5, 0.5)", "distance_to_the_next_valence_band_of_its_spin_eV": 0.0, "distance_to_the_valence_top_of_the_other_spin_eV": 2.6}, "structure": {"cell": {"a": 7.449, "b": 8.798, "c": 9.684, "alpha": 86.08, "beta": 86.81, "gamma": 85.96}, "sites": [["N", "2i", 0.1231, 0.3015, 0.2157], ["N", "2i", 0.1403, 0.7543, 0.8597], ["H", "2i", 0.091, 0.7669, 0.6443], ["H", "2i", 0.204, 0.7157, 0.1512], ["H", "2i", 0.2759, 0.7753, 0.8512], ["H", "2i", 0.2865, 0.7228, 0.4554], ["H", "2i", 0.3327, 0.1106, 0.7284], ["H", "2i", 0.3918, 0.4007, 0.0143], ["H", "2i", 0.3698, 0.8858, 0.4456], ["H", "2i", 0.3756, 0.0377, 0.8998], ["H", "2i", 0.4663, 0.8499, 0.1989], ["Ce", "2i", 0.3491, 0.3588, 0.3978], ["C", "2i", 0.017, 0.3469, 0.6425], ["C", "2i", 0.0369, 0.7128, 0.9758], ["C", "2i", 0.0397, 0.7429, 0.7494], ["C", "2i", 0.0638, 0.3497, 0.791], ["C", "2i", 0.073, 0.6966, 0.1151], ["C", "2i", 0.1298, 0.3208, 0.0724], ["C", "2i", 0.2334, 0.3834, 0.838], ["C", "2i", 0.2649, 0.37, 0.9791], ["C", "2i", 0.3834, 0.4434, 0.7465], ["C", "2i", 0.4375, 0.063, 0.797], ["C", "2i", 0.475, 0.0773, 0.2637], ["O", "2i", 0.1215, 0.2717, 0.5612], ["O", "2i", 0.1342, 0.5922, 0.3915], ["O", "2i", 0.3595, 0.4867, 0.619], ["O", "2i", 0.3691, 0.066, 0.3701], ["O", "2i", 0.3821, 0.78, 0.4875], ["O", "2i", 0.4671, 0.5423, 0.2035], ["O", "2i", 0.4872, 0.7923, 0.79]], "relaxed_in": "r²SCAN+rVV10", "starting_structure": "a measured one from the Crystallography Open Database"}, "ground_state": {"method": "r²SCAN+rVV10", "program": "dft", "energy_above_hull_meV_per_atom": 151, "magnetic_order": "ferromagnetic", "kind_of_order_is_decided_in_this_method": false}, "notes_on_the_results": {"notes": ["Electrons, whose edge lies at the zone-boundary point k = (0.5, 0.5, 0): 5.16 mₑ at 10° from the normal to the ab plane, 11.1 at 9° from a and 500 normal to the ac plane, with a harmonic mean of 10.5. Within the layers the mass runs from 5.16 mₑ at 10° from the normal to the ab plane to 11.1 at 9° from a, with a harmonic mean of 7.05. Their density-of-states mass, that of one band with both spins which would hold as many carriers as all their valleys do, is 5.93 mₑ. At the edge's own wavevector, the next band of its spin lies 0.14 eV higher. Among the states within 0.1 eV of the edge, that vertical distance falls to zero. The other spin's edge lies about 0.12 eV higher.", "Holes, whose edge lies at the zone-boundary point k = (0, 0.5, 0.5): 530 mₑ at 4° from the normal to the ab plane, 2000 at 2° from [110] and 2200 at 12° from [1−10], with a harmonic mean of 1100. Within the layers the mass runs from 540 mₑ at 5° from the normal to the ab plane to 2100 at 4° from a, with a harmonic mean of 860. Their density-of-states mass, that of one band with both spins which would hold as many carriers as all their valleys do, is 20.1 mₑ. At the edge's own wavevector, the next band of its spin lies 0.02 eV lower. Among the states within 0.1 eV of the edge, that vertical distance falls to zero. The other spin's edge lies about 2.60 eV lower.", "HSE06 puts the conduction bottom at zone-boundary point k = (0.5, 0, 0.5), so the electrons' masses may differ from these.", "HSE06 puts the valence top at zone-boundary point k = (0.5, 0, 0.5), so the holes' masses may differ from these.", "The gap of these bands, 0.89 eV, is well under HSE06's, 3.25, so their edges may be other states than the real ones, or have other shapes.", "The conduction band may be cerium's 4f, which r²SCAN misplaces.", "The remaining notes are on the crystal's structure and ground state.", "The magnetic order is undecided, since the lowest states are too close to rank with confidence.", "The gap depends on the order: in r²SCAN+rVV10 and on the same k-points, another state, with opposed spins and no net moment, has a gap that is 0.06 eV wider.", "Beside the open 4f shell of trivalent Ce, the gap in r²SCAN+rVV10 usually opens at the 4f levels, and one of this size was typically a third of HSE06's in our tests."], "on_the_method": {"known_error": "We have no test on magnets or on bands as narrow as its electrons' and holes', whose masses depend strongly on the functional, and whose real carriers often hop as small polarons."}}, "run_times": {"this_property": ["r²SCAN+rVV10 single point with band energies, 6 runs (60 atoms, 72 k-points, spin-polarised): from 1.8 min (bands at 1 k-point) to 4.1 min (bands at 299 k-points) on 16 vCPUs (AMD EPYC), summing to 18 min.", "BoltzTraP2, band interpolation and Boltzmann transport (60 atoms, 13 bands, 377 irreducible k-points): 9 s on 4 vCPUs (AMD EPYC).", "Together these used 4.9 vCPU-hours."]}}